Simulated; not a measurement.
{"formula": "Mg6Zn5Ga", "space_group": "Cmmm", "property": "plasma frequency and Fermi velocity", "method": {"name": "r²SCAN", "program": "The DFT code and BoltzTraP2 26.3.1", "known_error": "In our tests on 28 metals, its plasma frequencies missed the measured ones by 13% in the median and were mostly too high, most of all in the magnets Fe and FeSn, at 1.7 and 2.6 times the measured."}, "notes": ["BoltzTraP2 interpolated the bands from 8961 irreducible k-points. The sums over the Fermi surface are at 300 K, without spin–orbit coupling. The plasma frequency is Drude's, unscreened. All electrons are taken to have one mean free path λ, which isn't calculated. Correlations that make electrons heavier are left out."], "values": {"plasma_frequency_eV": 8.07, "rms_fermi_velocity_1e5_m_per_s": 12.1, "resistivity_times_mean_free_path_1e-16_ohm_m2": 9.62, "lowest_plasma_frequency_eV": 7.94, "highest_plasma_frequency_eV": 8.25, "resistivity_times_mean_free_path_along_best_axis_1e-16_ohm_m2": 9.37, "resistivity_times_mean_free_path_along_worst_axis_1e-16_ohm_m2": 9.87}, "structure": {"cell": {"a": 4.598, "b": 13.807, "c": 6.645}, "sites": [["Mg", "4k", 0, 0, 0.2484], ["Mg", "8n", 0, 0.3323, 0.2471], ["Zn", "2b", 0.5, 0, 0], ["Zn", "4i", 0, 0.1657, 0], ["Zn", "4j", 0, 0.1688, 0.5], ["Ga", "2c", 0.5, 0, 0.5]], "relaxed_in": "r²SCAN", "starting_structure": "a calculated one from the Alexandria database"}, "ground_state": {"method": "r²SCAN", "program": "dft", "energy_above_hull_meV_per_atom": 69, "magnetic_order": "none"}, "notes_on_the_results": {"notes": ["The plasma frequency is 8.25 eV along c, 8.02 along a and 7.94 along b, with a root mean square of 8.07. On their own k-mesh, these sums have 0.30 states per eV and atom at the Fermi level.", "The resistivity times λ is 9.37 × 10⁻¹⁶ Ω m² along c, 9.64 along a and 9.87 along b, with a harmonic mean of 9.62."]}, "run_times": {"this_property": ["r²SCAN single point with band energies, 16 runs (12 atoms, 192 k-points): from 9 s (bands at 72 k-points) to 41 s (bands at 1,793 k-points) on 16 vCPUs (AMD EPYC), summing to 6.6 min.", "BoltzTraP2, band interpolation and Boltzmann transport, 4 runs (12 atoms, 7 bands): from 19 s (430 irreducible k-points) to 31 s (1,134 irreducible k-points) on 4 vCPUs (AMD EPYC), summing to 90 s.", "BoltzTraP2, band interpolation and Boltzmann transport, 2 runs (12 atoms, 7 bands): 51 s (3,210 irreducible k-points) and 6.2 min (8,961 irreducible k-points) on 32 vCPUs (AMD EPYC).", "Together these used 5.6 vCPU-hours."]}}